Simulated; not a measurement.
{"formula": "La2Ni3Zn2", "space_group": "C2/m", "property": "relaxed structure and formation energy", "method": {"name": "r²SCAN", "program": "dft", "known_error": "On alloys and other crystals with few anions or none in our tests, it missed measured formation enthalpies by 0.05 eV per atom and volumes by 1.5% on average. Its competing phases and elements may have used any of our builds. Put on one zero, their energies agreed within 0.13 meV per atom in nine of ten, but about one magnetic run in fifty ended in another state."}, "notes": ["The hull is built from a list of measured and predicted phases of these elements, in the same method. Most of those were relaxed by a learned potential and then loosely by DFT, which in a few left the potential's cell as it was.", "In our tests the cohesive energies of 22 transition metals missed by 0.4 eV per atom on average, and a compound carries its elements' errors in proportion.", "The states at the Fermi level are averaged over about 0.1 eV.", "A label such as Ni1 counts that element's sites, in the structure's order.", "The formation energy is relative to double hcp La, ferromagnetic fcc Ni and hcp Zn.", "Our list of phases has no other structure of this formula, so none was compared."], "structure": {"cell": {"a": 11.139, "b": 4.135, "c": 7.548, "beta": 126.87}, "sites": [["La", "4i", 0.2941, 0, 0.2949], ["Ni", "2a", 0, 0, 0], ["Ni", "4i", 0.0098, 0, 0.3431], ["Zn", "4i", 0.4837, 0, 0.8214]], "relaxed_in": "r²SCAN", "before_relaxation": {"source": "a calculated one from the Alexandria database", "space_group": "C2/m", "cell": {"a": 11.038, "b": 4.21, "c": 7.571, "beta": 125.95}, "sites": [["La", "4i", 0.2948, 0, 0.2954], ["Ni", "2a", 0, 0, 0], ["Ni", "4i", 0.0128, 0, 0.3463], ["Zn", "4i", 0.4765, 0, 0.815]]}}, "values": {"formation_energy_eV_per_atom": -0.317, "energy_above_hull_meV_per_atom": 43, "cohesive_energy_eV_per_atom": 3.85, "band_gap_eV": 0.0, "states_at_fermi_level_per_eV_per_atom": 0.48, "unenhanced_sommerfeld_coefficient_mJ_per_K2_per_mol_of_atoms": 1.13, "density_g_per_cm3": 6.98, "volume_Å3_per_atom": 19.87, "magnetic_order": "none", "dimensions_of_bonding": 3, "is_polar": false, "nearest_neighbours_Å": {"Ni–Zn": 2.42, "La–Ni": 2.63}, "neighbours": {"La": "6 Ni (1 at 2.63 and 5 at 3.02 to 3.40 Å), 4 Zn (1 at 3.08, 1 at 3.19 and 2 at 3.37 Å) and 1 La at 3.69 Å", "Ni1": "4 Zn at 2.42 Å, 2 Ni at 2.53 Å and 2 La at 2.63 Å", "Ni2": "2 Zn at 2.44 Å, 2 Ni at 2.51 and 2.53 Å and 5 La (2 at 3.02, 2 at 3.06 and 1 at 3.40 Å)", "Zn": "4 Ni (2 at 2.42 and 2 at 2.44 Å), 1 Zn at 2.50 Å and 4 La (1 at 3.08, 1 at 3.19 and 2 at 3.37 Å)"}, "lowest_mixture_of_other_formulas": [{"formula": "La3Ni4Zn2", "space_group": "C2/m", "share_of_atoms": 0.429, "formation_energy_eV_per_atom": -0.342, "structure_is_from": "OQMD"}, {"formula": "LaNi2Zn", "space_group": "R-3m", "share_of_atoms": 0.381, "formation_energy_eV_per_atom": -0.358, "structure_is_from": "OQMD"}, {"formula": "LaNiZn2", "space_group": "Cmcm", "share_of_atoms": 0.191, "formation_energy_eV_per_atom": -0.406, "structure_is_by_analogy": true}], "energy_above_that_mixture_meV_per_atom": 43}, "notes_on_the_results": {"notes": ["DFT reaches this structure both by itself and after a learned potential has taken the relaxation's first steps. No distortion of lower symmetry was looked for, except any that an order of spins or orbitals brings, so the crystal may be unstable against one.", "No lower state came from starting with parallel spins."]}, "run_times": {"relaxation_and_ground_state": ["The learned potential PET-OMat, first guess at the structure, which DFT may not use (7 atoms): 8 s on 4 vCPUs (Intel Xeon).", "r²SCAN single point, 5 runs (7 atoms): from 12 s (72 k-points, spin-polarised) to 23 s (240 k-points, spin-polarised, light settings) on 4 vCPUs (AMD EPYC), summing to 83 s.", "r²SCAN single point (7 atoms, 672 k-points): 12 s on 16 vCPUs (AMD EPYC).", "r²SCAN relaxation (7 atoms, 288 k-points, 8 steps): 20 s on 16 vCPUs (AMD EPYC).", "r²SCAN relaxation (7 atoms, 108 k-points, 4 steps): 14 s on 4 vCPUs (AMD EPYC).", "r²SCAN single point with band energies (7 atoms, 360 k-points, bands at 429 k-points): 14 s on 16 vCPUs (AMD EPYC).", "Together these used 19 vCPU-minutes."]}}